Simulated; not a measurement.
{"formula": "NaCaGdF6", "space_group": "P3", "property": "orbital make-up of the electronic states", "method": {"name": "r²SCAN, with Löwdin's projections of the states", "program": "our DFT code", "known_error": "In our tests on 61 crystals, our DFT code and VASP agreed within 0.05 eV on a centre and 1 point on a share nine times in ten, but another choice of orbitals often changes a share by 10 to 60% of itself, and typically moves a centre by 0.1 eV, or by 0.3 for an early metal's d and 0.7 for a metal's p."}, "notes": ["Our DFT code projects the states on free atoms' orbitals, made orthogonal by Löwdin's method, and our own script averages over energy, so counts and shares are approximate.", "A shell's centre is the mean energy of the middle 80% of its filled states, over all its element's atoms, and its marks are the means around their 10% and 90% points. Its count includes its share of the bonds, so a formally empty shell has one too.", "What a shell has below the lowest energy that is counted, as in the 2s bands of N, O and F, is left out, so its count can be short.", "r²SCAN puts Gd's filled 4f states about 3 eV too high, and its empty ones too low.", "Energies are from the valence-band top, and states are counted down to −12 eV. A shell may have gaps between its marks, so its centre is a mean and needn't be a level. Weight in a distant band can pull a mark far out, and the centre too.", "The shares of the highest filled and the lowest empty state are means over any states that are degenerate with them. Those within 0.3 eV can differ, since a flatter band nearby can outweigh that state.", "The rest of the states lies in shells that aren't named, such as most elements' outer s, or in no orbital, as between the atoms. Most metals' empty p shells aren't projected on, so their neighbours' counts and shares take in part of that weight.", "The empty d shell of Ca is projected on for the shares, and not for the counts.", "The d shells of Ca and Gd are wide enough to take in part of the neighbours' states, so their weight in the filled states can be too high.", "These states are calculated without spin–orbit coupling, which would split Gd 4f.", "The remaining notes are on the crystal's structure and ground state.", "The gap of a halide in r²SCAN is typically 25 to 35% too narrow, by our tests.", "r²SCAN can choose the wrong magnetic order, or give one to a crystal that really has none."], "caution": "The crystal's structure or ground state is in some doubt; see the notes after the results.", "values": {"filled_shells": {"Gd 5d": {"electrons_per_atom": 1.0, "centre_eV": -2.22, "lower_mark_eV": -2.8, "upper_mark_eV": -0.9}, "Gd 4f": {"electrons_per_atom": 7.0, "centre_eV": -0.49, "lower_mark_eV": -1.4, "upper_mark_eV": -0.1}, "F 2p": {"electrons_per_atom": 5.7, "centre_eV": -1.3, "lower_mark_eV": -2.6, "upper_mark_eV": -0.3}}, "shares_within_0.3_eV_of_the_valence_band_top_percent": {"F 2p": 56, "Gd 4f": 42, "Gd 5d": 1, "the rest": 1}, "shares_within_0.3_eV_of_the_conduction_band_bottom_percent": {"Gd 4f": 98, "F 2p": 1, "Gd 5d": 1}, "shares_of_the_highest_filled_state_percent": {"F 2p": 57, "Gd 4f": 42, "Gd 5d": 1, "the rest": 1}, "shares_of_the_lowest_empty_state_percent": {"Gd 4f": 98, "F 2p": 1, "Gd 5d": 1}}, "structure": {"cell": {"a": 5.986, "c": 3.598}, "sites": [["Na", "1a", 0, 0, 0], ["Ca", "1b", "1/3", "2/3", 0.2333], ["Gd", "1c", "2/3", "1/3", 0.7201], ["F", "3d", 0.0761, 0.6914, 0.7291], ["F", "3d", 0.3955, 0.0895, 0.2226]], "relaxed_in": "r²SCAN", "starting_structure": "a calculated one, made by putting other elements into a structure from the Materials Project or the Crystallography Open Database and relaxing it with the learned potential PET-OMat"}, "ground_state": {"method": "r²SCAN", "program": "our DFT code", "energy_above_hull_meV_per_atom": 0, "magnetic_order": "antiferromagnetic", "kind_of_order_is_decided_in_this_method": false}, "notes_on_the_results": {"notes": ["The remaining notes are on the crystal's structure and ground state.", "The magnetic order is undecided, since the lowest states are too close to rank with confidence.", "The gap depends on the order: in r²SCAN and on the same k-points, another state, with a net moment of 7.0 μB per formula unit, has a gap that is 0.12 eV narrower."]}, "run_times": {"this_property": ["Our DFT code, r²SCAN single point with density of states, 2 runs (18 atoms, 100 k-points, 968-point k-mesh for the density of states, spin-polarised): 90 to 94 s each on 16 vCPUs (Intel Xeon).", "Of these, the runs added for the analysis of the shells (methods run: r²SCAN) used 24 vCPU-minutes.", "Of these, the runs added for the analysis of the band edges (methods run: r²SCAN) used 25 vCPU-minutes.", "A calculation may also rest on runs that weren't added for it."]}}